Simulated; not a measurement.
{"formula": "Ba3Al3P5", "space_group": "R-3c", "property": "band gap", "method": {"name": "HSE06, without phonons or spin–orbit coupling, but for the values that name the coupling", "program": "dft", "known_error": "In our tests on 150 semiconductors to which it gave 1 to 4 eV, HSE06 missed the measured gap by 0.3 eV on average, and was up to about 1 eV too narrow in ionic ones."}, "notes": ["HSE06's band edges were sought on its k-mesh, at points where the ground state's bands lie at or near their edges, and where its own levels pointed to a narrower gap. So a place that symmetry doesn't fix is usually taken from those bands, and is only rough.", "Coordinates of k are in the reciprocal axes of the conventional cell."], "structure": {"cell": {"a": 14.593, "c": 29.032}, "sites": [["Ba", "6a", 0, 0, 0.25], ["Ba", "12c", 0, 0, 0.1006], ["Ba", "36f", 0.0231, 0.473, 0.3262], ["Al", "18e", 0.2704, 0, 0.25], ["Al", "36f", 0.0311, 0.4763, 0.0485], ["P", "18e", 0.6347, 0, 0.25], ["P", "36f", 0.0416, 0.2269, 0.9303], ["P", "36f", 0.0634, 0.2018, 0.3116]], "relaxed_in": "r²SCAN+rVV10", "starting_structure": "a measured one from the Crystallography Open Database"}, "values": {"band_gap_eV": 2.12, "gap_type": "indirect", "valence_top_at": "zone-boundary point k = (0, 0.5, 1)", "conduction_bottom_at": "Γ", "least_direct_gap_eV": 2.2, "least_direct_gap_at": "near k = (0.14, 0.14, 0)", "band_gap_with_spin_orbit_eV": 2.12}, "ground_state": {"method": "r²SCAN+rVV10", "program": "dft", "energy_above_hull_meV_per_atom": 0, "band_gap_eV": 1.72, "magnetic_order": "none"}, "notes_on_the_results": {"notes": ["Spin–orbit coupling doesn't change the gap in r²SCAN on this structure, and so is taken not to change HSE06's."]}, "run_times": {"this_property": ["HSE06 single point with band energies (66 atoms, 4 k-points, bands at 3 k-points): 71 s on 32 vCPUs (AMD EPYC).", "r²SCAN single point, 2 runs (66 atoms): 12 s (9 k-points) and 22 s (3×3×3 k-mesh) on 16 vCPUs (AMD EPYC).", "r²SCAN single point with band energies, 2 runs (66 atoms, 9 k-points): 44 s (bands at 25 k-points) and 55 s (bands at 32 k-points) on 16 vCPUs (AMD EPYC).", "r²SCAN+SOC single point with band energies (66 atoms, 9 k-points, with a search for the band edges over many further k-points): 92 s on 16 vCPUs (AMD EPYC).", "Together these used 98 vCPU-minutes.", "Of these, the runs added for a study of the band edges with spin–orbit coupling (methods run: r²SCAN, r²SCAN+SOC) used 60 vCPU-minutes.", "A calculation may also rest on runs that weren't added for it."]}}